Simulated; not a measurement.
{"formula": "Ti3W", "space_group": "Fm-3m", "property": "magnetocrystalline anisotropy and orbital moments", "method": {"name": "r²SCAN with spin–orbit coupling, by second variation with a local stand-in for r²SCAN's exchange–correlation kernel in the spins' response", "program": "dft", "known_error": "We haven't tested its orbital moments against measurements."}, "notes": ["Orbital moments are means over a site's atoms, within atomic spheres, in second variation, and positive where parallel to the atom's spin.", "The finest k-mesh has 512 points, with 49 empty bands and a smearing of 0.1 eV.", "An element's sites are numbered as they come in the structure.", "The remaining notes are on the crystal's structure and ground state.", "r²SCAN can give a metal moments that are too large, or that the real one lacks, and can choose the wrong order."], "structure": {"cell": {"a": 6.418}, "sites": [["Ti", "4a", 0, 0, 0], ["Ti", "8c", 0.25, 0.25, 0.25], ["W", "4b", 0.5, 0.5, 0.5]], "relaxed_in": "r²SCAN", "starting_structure": "an ordered model of a disordered alloy, made by putting other elements into a structure from the Materials Project or the Crystallography Open Database and relaxing it with the learned potential PET-OMat"}, "values": {"anisotropy_constant_MJ_per_m3": null, "spin_magnetisation_T": 0.39, "orbital_moments_μB": {"spins along a": {"Ti1": -0.02, "Ti2": -0.023, "W": -0.02}}}, "ground_state": {"method": "r²SCAN", "program": "dft", "energy_above_hull_meV_per_atom": 81, "magnetic_order": "ferromagnetic"}, "notes_on_the_results": {"notes": ["Spin–orbit coupling is added to the collinear state by second variation. In r²SCAN the spin moments within atomic spheres are Ti1 0.99, Ti2 0.51, W −0.42 μB.", "The crystal and its order are cubic, so to second order in the coupling no direction is favoured. The fourth-order constant that is left isn't calculated. In a metal it is usually some hundredths of a MJ/m³, but can be much more where an atom has a large orbital moment.", "The remaining notes are on the crystal's structure and ground state.", "Another structure of this formula, one from Alexandria in space group P2_1/m, lies 12 meV per atom below the crystal."]}, "run_times": {"this_property": ["r²SCAN single point with force-theorem magnetic anisotropy (4 atoms, 8×8×8 k-mesh, spin-polarised): 12 s on 4 vCPUs (AMD EPYC)."]}}